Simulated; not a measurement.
{"formula": "V7Al", "space_group": "R-3m", "property": "electric field gradients and quadrupole couplings", "method": {"name": "r²SCAN", "program": "dft", "known_error": "In our tests on 74 crystals, none a known magnet or with a U, 83 quadrupole couplings lay typically 10% from the measured ones, but small ones can be far off, and in four salts with nearly degenerate d orbitals Fe's Mössbauer splittings were mostly 1.6 to 3 times too large."}, "notes": ["The gradients are for atoms at rest. Vzz is the tensor's principal value of largest size. A coupling is the size of eQVzz/h, for the isotope's tabulated quadrupole moment Q (Stone, IAEA, INDC(NDS)-0833, 2021). A site's number counts its element's sites in the structure's order.", "The gradients are those of the magnetic state, whose order, uneven filling of the orbitals or slight distortion can give a site a gradient or an asymmetry that the structure's symmetry forbids. Where it makes a site's atoms differ, the largest is given. An NQR line leaves out the hyperfine field of that order, which would split it."], "caution": "Some of these results are doubtful; see the notes after them.", "values": {"sites": {"V1": {"Vzz_1e21_V_per_m2": 1.0, "asymmetry": 0.0, "isotope": "51V", "quadrupole_coupling_size_MHz": 1.26, "highest_NQR_line_MHz": 0.27}, "V2": {"Vzz_1e21_V_per_m2": 0.83, "asymmetry": 0.66, "isotope": "51V", "quadrupole_coupling_size_MHz": 1.05, "highest_NQR_line_MHz": 0.214}, "V3": {"Vzz_1e21_V_per_m2": 3.82, "asymmetry": 0.19, "isotope": "51V", "quadrupole_coupling_size_MHz": 4.81, "highest_NQR_line_MHz": 1.03}, "Al": {"Vzz_1e21_V_per_m2": 0.78, "asymmetry": 0.0, "Vzz_axis": "along c (along its bonds to Al and V)", "isotope": "27Al", "quadrupole_coupling_size_MHz": 2.78, "highest_NQR_line_MHz": 0.833}}}, "structure": {"cell": {"a": 8.53, "c": 10.389}, "sites": [["V", "6c", 0, 0, 0.1212], ["V", "18h", 0.1638, 0.8362, 0.9581], ["V", "18h", 0.1638, 0.8362, 0.206], ["Al", "6c", 0, 0, 0.3724]], "relaxed_in": "r²SCAN", "starting_structure": "a calculated one from the Alexandria database"}, "ground_state": {"method": "r²SCAN", "program": "dft", "energy_above_hull_meV_per_atom": 58, "magnetic_order": "ferrimagnetic", "kind_of_order_is_decided_in_this_method": false}, "notes_on_the_results": {"notes": ["By Löwdin's projections, Al's p orbital along the axis of Vzz holds 0.88 electrons, and the two across it 0.97 each on average. These counts move charge from anions to cations, so they compare only between sites with like neighbours, and to about 0.03 electron. In our tests an imbalance of under 0.2 electron followed the gradient poorly.", "At V1, V2 and V3, a coarser mesh of k-points may change the gradient by up to a quarter, or by 0.04 × 10²¹ V/m² where it is small.", "The remaining notes are on the crystal's structure and ground state.", "Another structure of this formula, one built by analogy with a form of Mg₇Al, in space group Cmmm, lies 35 meV per atom below the crystal.", "The magnetic order is undecided, since the lowest states are too close to rank with confidence. DFT often gives a metal weak moments that the real one lacks, so this one's may not be real."]}, "run_times": {"this_property": ["r²SCAN single point with electric field gradients, 2 runs (16 atoms, spin-polarised): 49 s (500 k-points) and 85 s (864 k-points) on 16 vCPUs (AMD EPYC).", "r²SCAN single point (16 atoms, 500 k-points, spin-polarised): 57 s on 16 vCPUs (AMD EPYC).", "Together these used 51 vCPU-minutes."]}}